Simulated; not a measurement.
{"formula": "Hf6PdIn2", "space_group": "P-62m", "property": "electric field gradients and quadrupole couplings", "method": {"name": "r²SCAN", "program": "our DFT code", "known_error": "In our tests on 74 crystals, 83 quadrupole couplings of various elements lay typically 10% from the measured ones, and within 25% four times in five, though small ones can be far off."}, "notes": ["The gradients are for atoms at rest. Vzz is the tensor's principal value of largest size. A coupling is the size of eQVzz/h, for the isotope's tabulated quadrupole moment Q (Stone, IAEA, INDC(NDS)-0833, 2021). A site's number counts its element's sites in the structure's order.", "Spin–orbit coupling is left out, which can move the gradients at and beside Hf and In. In our tests it moved some heavy elements' by next to nothing, and Bi's in Bi₂Se₃ by over half.", "The gradient at Pd is what is left of large parts that cancel. In our repeats of gradients over 0.3 × 10²¹ V/m² that passed our other checks, our DFT code's and VASP's sizes differed by over a quarter at 3 of 36 sites of Pd and 12 of 55 of Pt."], "caution": "Some of these results are doubtful; see the notes after them.", "values": {"sites": {"Hf1": {"Vzz_1e21_V_per_m2": 18.9, "asymmetry": 0.97, "isotope": "177Hf", "quadrupole_coupling_size_MHz": 1536, "highest_NQR_line_MHz": 296}, "Hf2": {"Vzz_1e21_V_per_m2": -10.2, "asymmetry": 0.15, "isotope": "177Hf", "quadrupole_coupling_size_MHz": 832, "highest_NQR_line_MHz": 178}, "Pd": {"Vzz_1e21_V_per_m2": 19.3, "asymmetry": 0.0, "isotope": "105Pd", "quadrupole_coupling_size_MHz": 309, "highest_NQR_line_MHz": 92.6}, "In": {"Vzz_1e21_V_per_m2": 17.1, "asymmetry": 0.0, "Vzz_axis": "along c", "isotope": "115In", "quadrupole_coupling_size_MHz": 319, "highest_NQR_line_MHz": 53.2}}}, "structure": {"cell": {"a": 8.087, "c": 3.39}, "sites": [["Hf", "3f", 0.3932, 0, 0], ["Hf", "3g", 0.7407, 0, 0.5], ["Pd", "1a", 0, 0, 0], ["In", "2d", "1/3", "2/3", 0.5]], "relaxed_in": "r²SCAN", "starting_structure": "a guess, made by putting other elements into a known structure and scaling its cell"}, "ground_state": {"method": "r²SCAN", "program": "our DFT code", "energy_above_hull_meV_per_atom": 17, "magnetic_order": "none"}, "notes_on_the_results": {"notes": ["By Löwdin's projections, In's p orbital along the axis of Vzz holds 0.73 electrons, and the two across it 0.96 each on average. These counts move charge from anions to cations, so they compare only between sites with like neighbours, and to about 0.03 electron. In our tests such counts followed large changes of a gradient, but not always those of about 10%.", "At Hf1, Hf2 and Pd, a coarser mesh of k-points may change the gradient by up to a quarter, or by 0.04 × 10²¹ V/m² where it is small.", "Where the asymmetry is near 1, Vzz's sign and axis say little."]}, "run_times": {"this_property": ["Our DFT code, r²SCAN single point with electric field gradients (9 atoms, 2,400 k-points): 26 s on 16 vCPUs (AMD EPYC).", "Our DFT code, r²SCAN single point with electric field gradients (9 atoms, 1,216 k-points): 1.9 min on 4 vCPUs (Intel Xeon).", "Our DFT code, r²SCAN single point (9 atoms, 540 k-points): 1.7 min on 4 vCPUs (Intel Xeon).", "Together these used 22 vCPU-minutes."]}}